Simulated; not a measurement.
{"formula": "Cs2Li3I5", "space_group": "C2/m", "property": "infrared spectrum", "method": {"name": "r²SCAN+rVV10, from the harmonic vibrations at Γ and the Born charges, with the response to a field in r²SCAN", "program": "dft", "known_error": "In our tests of r²SCAN on 200 measured infrared and Raman lines of 41 crystals, half of the frequencies were within 1.6% and nine in ten within 7%, soft ones worst, but no intensity was compared with a measurement."}, "notes": ["By symmetry, the optical modes are 8Ag + 4Bg, seen in Raman spectra alone; and 5Au + 10Bu, seen in infrared spectra alone.", "Only a few kinds of bond are examined in naming a mode's motion, so it may also stretch others.", "The lines are at their harmonic, transverse frequencies. Stability away from Γ wasn't calculated. Intensities are areas, averaged over directions and for a mole of the formula as it's written. A relative one has the largest as 100, and is null where symmetry forbids the line. Brackets give the direction of the field that is absorbed. Only the main shares of the kinetic energy are given.", "The values leave out spin–orbit coupling.", "The remaining notes are on the crystal's structure and ground state.", "The gap of a halide in r²SCAN+rVV10 is typically 25 to 35% too narrow, by our tests.", "With spin–orbit coupling a gap in r²SCAN+rVV10 is usually too narrow, so it needn't be nearer the real one than the gap without."], "caution": "Some of these results are doubtful; see the notes after them.", "values": {"infrared_active_lines": 15, "strongest_line_cm-1": 281, "its_intensity_km_per_mol": 321, "total_intensity_km_per_mol": 1765, "highest_polar_longitudinal_frequency_cm-1": 334, "lines": [{"frequency_cm-1": 29, "symmetry": "Bg", "relative_intensity": null, "raman_active": true, "kinetic_energy": "I 80%, Cs 19%"}, {"frequency_cm-1": 32, "symmetry": "Bu (⊥ b)", "relative_intensity": 6, "raman_active": false, "kinetic_energy": "I 75%, Cs 25%"}, {"frequency_cm-1": 35, "symmetry": "Ag", "relative_intensity": null, "raman_active": true, "kinetic_energy": "I 53%, Cs 45%"}, {"frequency_cm-1": 39, "symmetry": "Au (∥ b)", "relative_intensity": 3, "raman_active": false, "kinetic_energy": "I 83%, Cs 17%"}, {"frequency_cm-1": 42, "symmetry": "Ag", "relative_intensity": null, "raman_active": true, "kinetic_energy": "I 88%"}, {"frequency_cm-1": 46, "symmetry": "Bg", "relative_intensity": null, "raman_active": true, "kinetic_energy": "I 72%, Cs 26%"}, {"frequency_cm-1": 48, "symmetry": "Bu (⊥ b)", "relative_intensity": 11, "raman_active": false, "kinetic_energy": "I 92%"}, {"frequency_cm-1": 52, "symmetry": "Au (∥ b)", "relative_intensity": 4, "raman_active": false, "kinetic_energy": "I 91%"}, {"frequency_cm-1": 57, "symmetry": "Bu (⊥ b)", "relative_intensity": 10, "raman_active": false, "kinetic_energy": "Cs 55%, I 42%"}, {"frequency_cm-1": 58, "symmetry": "Ag", "relative_intensity": null, "raman_active": true, "kinetic_energy": "Cs 60%, I 39%"}, {"frequency_cm-1": 59, "symmetry": "Bg", "relative_intensity": null, "raman_active": true, "kinetic_energy": "Cs 55%, I 43%"}, {"frequency_cm-1": 60, "symmetry": "Ag", "relative_intensity": null, "raman_active": true, "kinetic_energy": "I 52%, Cs 47%"}, {"frequency_cm-1": 66, "symmetry": "Au (∥ b)", "relative_intensity": 7, "raman_active": false, "kinetic_energy": "Cs 51%, I 49%"}, {"frequency_cm-1": 69, "symmetry": "Bu (⊥ b)", "relative_intensity": 2, "raman_active": false, "kinetic_energy": "I 88%"}, {"frequency_cm-1": 75, "symmetry": "Ag", "relative_intensity": null, "raman_active": true, "kinetic_energy": "I 84%, Cs 16%"}, {"frequency_cm-1": 82, "symmetry": "Bu (⊥ b)", "relative_intensity": 11, "raman_active": false, "kinetic_energy": "I 56%, Cs 44%"}, {"frequency_cm-1": 83, "symmetry": "Ag", "relative_intensity": null, "raman_active": true, "kinetic_energy": "I 80%, Cs 19%"}, {"frequency_cm-1": 88, "symmetry": "Bu (⊥ b)", "relative_intensity": 3, "raman_active": false, "kinetic_energy": "I 94%"}, {"frequency_cm-1": 107, "symmetry": "Au (∥ b)", "relative_intensity": 93, "raman_active": false, "kinetic_energy": "Li 97%", "motion": "stretches Li–I"}, {"frequency_cm-1": 127, "symmetry": "Bu (⊥ b)", "relative_intensity": 45, "raman_active": false, "kinetic_energy": "Li 95%", "motion": "stretches Li–I"}, {"frequency_cm-1": 168, "symmetry": "Bu (⊥ b)", "relative_intensity": 82, "raman_active": false, "kinetic_energy": "Li 97%", "motion": "stretches Li–I"}, {"frequency_cm-1": 281, "symmetry": "Au (∥ b)", "relative_intensity": 100, "raman_active": false, "kinetic_energy": "Li 95%", "motion": "stretches Li–I"}, {"frequency_cm-1": 282, "symmetry": "Bu (⊥ b)", "relative_intensity": 73, "raman_active": false, "kinetic_energy": "Li 95%", "motion": "stretches Li–I"}, {"frequency_cm-1": 284, "symmetry": "Bg", "relative_intensity": null, "raman_active": true, "kinetic_energy": "Li 96%", "motion": "stretches Li–I"}, {"frequency_cm-1": 301, "symmetry": "Ag", "relative_intensity": null, "raman_active": true, "kinetic_energy": "Li 99%", "motion": "stretches Li–I"}, {"frequency_cm-1": 309, "symmetry": "Ag", "relative_intensity": null, "raman_active": true, "kinetic_energy": "Li 97%", "motion": "stretches Li–I"}, {"frequency_cm-1": 312, "symmetry": "Bu (⊥ b)", "relative_intensity": 99, "raman_active": false, "kinetic_energy": "Li 97%", "motion": "stretches Li–I"}]}, "structure": {"cell": {"a": 16.652, "b": 4.653, "c": 10.834, "beta": 115.58}, "sites": [["Cs", "4i", 0.1841, 0, 0.7256], ["Li", "2a", 0, 0, 0], ["Li", "4i", 0.4489, 0, 0.7071], ["I", "2d", 0, 0.5, 0.5], ["I", "4i", 0.1418, 0, 0.3079], ["I", "4i", 0.3972, 0, 0.0588]], "relaxed_in": "r²SCAN+rVV10", "starting_structure": "a calculated one from the Materials Project"}, "ground_state": {"method": "r²SCAN+rVV10", "program": "dft", "energy_above_hull_meV_per_atom": 0, "magnetic_order": "none"}, "notes_on_the_results": {"notes": ["The second strongest line, at 312 cm⁻¹, is 99% as strong as the strongest, so a small error could make them change places.", "The Born charges, as means over directions and each element's atoms, are 1.28 for Cs, 1.09 for Li and −1.17 for I. A line's dipole needn't follow from the mean Born charges, since their principal values run from −1.47 to −0.88 for I."]}, "run_times": {"this_property": ["r²SCAN+rVV10 finite-difference Γ-point phonons with their ground state (10 atoms, 30 k-points): 76 s on 16 vCPUs (AMD EPYC).", "r²SCAN DFPT permittivity and Born charges with their ground state (10 atoms, 30 k-points, further k-points of its own for the field's response): 32 s on 16 vCPUs (AMD EPYC).", "Together these used 29 vCPU-minutes."]}}